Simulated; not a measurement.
{"formula": "LiLu2IrO6", "space_group": "P2_1/c", "property": "Mössbauer parameters", "of": {"nucleus": "193Ir"}, "method": {"name": "r²SCAN", "program": "dft", "known_error": "These runs use the DFT code's usual PAW data, as the ground state did."}, "notes": ["The hyperfine field rests on the calculated magnetic order, leaves out its orbital and dipolar parts, which can be as large, and isn't given as a value. It has hardly been tested at this nucleus, and may be several times off.", "Spin–orbit coupling is left out, which can move the gradients at and beside Lu and Ir. In our tests it moved some heavy elements' by next to nothing, and Bi's in Bi₂Se₃ by over half.", "The gradients are those of the magnetic state, whose order, uneven filling of the orbitals or slight distortion can give a site a gradient or an asymmetry that the structure's symmetry forbids.", "The gradient at Ir depends on how its open d shell is filled, which spin–orbit coupling, left out here, can change. In our tests on four salts of Fe with nearly degenerate d orbitals, the splittings were mostly 1.6 to 3 times too large.", "The remaining notes are on the crystal's structure and ground state.", "The magnetic orders were compared without spin–orbit coupling, which is strong on Ir, and can change which is lowest.", "r²SCAN can choose the wrong magnetic order, or give one to a crystal that really has none."], "caution": "The crystal's structure or ground state is in some doubt; see the notes after the results.", "structure": {"cell": {"a": 5.189, "b": 5.559, "c": 8.995, "beta": 122.58}, "sites": [["Li", "2a", 0, 0, 0], ["Lu", "4e", 0.2166, 0.0806, 0.7418], ["Ir", "2d", 0.5, 0, 0.5], ["O", "4e", 0.1281, 0.1866, 0.4398], ["O", "4e", 0.2636, 0.7073, 0.4314], ["O", "4e", 0.384, 0.0506, 0.2527]], "relaxed_in": "r²SCAN", "starting_structure": "a calculated one from the Open Quantum Materials Database"}, "values": {"sites": {"Ir": {"isomer_shift_mm_per_s": 0.03, "quadrupole_splitting_mm_per_s": 3.92, "Vzz_1e21_V_per_m2": 25.1, "asymmetry": 0.28, "Vzz_axis": "towards a neighbouring O", "contact_hyperfine_field_T": null}}}, "ground_state": {"method": "r²SCAN", "program": "dft", "energy_above_hull_meV_per_atom": 24, "magnetic_order": "antiferromagnetic"}, "notes_on_the_results": {"notes": ["The parameters are for atoms at rest. Velocities are for the γ ray of 73 keV. The splitting has the sign of eQVzz, for the ground level's tabulated quadrupole moment Q of +751 mb (Stone, IAEA, INDC(NDS)-0833, 2021).", "At Ir the calculation gives a contact hyperfine field of size 60.9 T.", "By Löwdin's projections in the DFT code, Ir's d orbitals hold 6.79 electrons, and dxy + dx²−y² − (dxz + dyz)/2 − dz² is +0.47, with z along the axis of Vzz. These counts move charge from anions to cations, so they compare only between sites with like neighbours, and to about 0.03 electron. A positive imbalance makes Vzz more positive, but uneven p orbitals, which aren't counted, often outweigh it.", "The isomer shift is against Ir metal, from the density at the nucleus by a straight line that is fitted to the measured shifts of 7 sites. So few sites make the known error itself unsure, and five of them are complex ions, which we calculated in salts of our own choice.", "The remaining notes are on the crystal's structure and ground state.", "Without a U, the gap in r²SCAN of a compound with moments on an open d shell can be several times too narrow.", "By the formula's charges, its Ir has four 5d electrons, and in an octahedron spin–orbit coupling usually leaves such an ion with no moment (J = 0). So the real crystal may well have no moments on Ir, and no order of them. In our tests K₂OsBr₆ and Ba₂YIrO₆ kept their moments even with the coupling, though both are really non-magnetic (Warzanowski et al., doi:10.1103/PhysRevB.108.125120, 2023; and Hammerath et al., arXiv:1707.06027, 2017).", "We don't give the band gap with spin–orbit coupling, which is in doubt."]}, "run_times": {"this_property": ["r²SCAN single point with electric field gradients (40 atoms, 240 k-points, spin-polarised): 6.2 min on 16 vCPUs (Intel Xeon).", "r²SCAN single point (40 atoms, 240 k-points, spin-polarised): 4.5 min on 16 vCPUs (Intel Xeon).", "Together these used 2.9 vCPU-hours."]}}